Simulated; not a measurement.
{"formula": "InAlSeS2", "space_group": "Cmc2_1", "property": "dielectric response", "method": {"name": "r²SCAN perturbation theory for the field, and r²SCAN+rVV10 finite displacements for the vibrations, at 0 K", "program": "dft", "known_error": "In our tests against measurements, in r²SCAN, electronic permittivities of main-group and closed-shell compounds were typically 4% too high (65 crystals), and static ones under 20 were 4% off (85, mostly measured at room temperature)."}, "notes": ["The indices and the reflectance, at normal incidence, hold well below the gap and above the vibrations, and the polarisability is by Clausius and Mossotti's relation. A single permittivity is a mean over directions, and the single index and the reflectance follow from the mean electronic permittivity. The principal indices are listed lowest first, and the birefringence is their spread.", "Tensors have x along a and y in the plane of a and b, and a Born tensor is that of the atom at its site's listed position, with a row for each direction of the field. An element's sites are numbered in the structure's order.", "The listed frequencies are harmonic, at Γ and transverse, with each degenerate set given once. Stability away from Γ wasn't calculated.", "The static permittivity is for a cell that keeps its shape, so it leaves out any part from a piezoelectric strain.", "The remaining notes are on the crystal's structure and ground state.", "The gap in r²SCAN+rVV10 is typically 20 to 30% too narrow, by our tests."], "values": {"static_permittivity": 10.4, "electronic_permittivity": 5.88, "ionic_permittivity": 4.48, "refractive_index": 2.42, "principal_refractive_indices": [2.282, 2.488, 2.496], "birefringence": 0.214, "reflectance_below_the_gap": 0.173, "electronic_polarisability_Å3_per_formula_unit": 17.3, "static_permittivity_tensor": [[11.7, 0, 0], [0, 7.16, 0], [0, 0, 12.2]], "electronic_permittivity_tensor": [[6.19, 0, 0], [0, 5.21, 0], [0, 0, 6.23]], "born_charges_e": [{"site": "In", "mean": 3.44, "tensor": [[3.87, 0, 0], [0, 2.77, 0.37], [0, 0.46, 3.68]]}, {"site": "Al", "mean": 2.41, "tensor": [[2.65, 0, 0], [0, 1.49, -0.12], [0, -0.4, 3.1]]}, {"site": "Se", "mean": -1.64, "tensor": [[-2.35, 0, 0], [0, -0.94, -0.21], [0, -0.25, -1.62]]}, {"site": "S1", "mean": -2.15, "tensor": [[-2.02, 0, 0], [0, -2.22, -0.3], [0, -0.2, -2.21]]}, {"site": "S2", "mean": -2.07, "tensor": [[-2.15, 0, 0], [0, -1.1, -0.39], [0, -0.21, -2.95]]}], "infrared_active_frequencies_cm-1": [58, 79, 96, 96, 106, 128, 136, 152, 161, 162, 218, 239, 255, 258, 280, 302, 310, 325, 400, 417, 472, 481], "permittivity_that_each_adds": [0.0, 0.06, 0.25, 0.02, 0.05, 0.95, 0.01, 0.13, 0.11, 0.6, 0.42, 0.09, 0.14, 0.49, 0.04, 0.0, 0.0, 0.5, 0.21, 0.02, 0.37, 0.01], "other_optical_frequencies_cm-1": [42, 89, 175, 260, 325], "highest_polar_longitudinal_frequency_cm-1": 517}, "structure": {"cell": {"a": 3.845, "b": 19.583, "c": 6.201}, "sites": [["In", "4a", 0, 0.1683, 0], ["Al", "4a", 0, 0.3818, 0.0573], ["Se", "4a", 0, 0.0615, 0.7065], ["S", "4a", 0, 0.2799, 0.2392], ["S", "4a", 0, 0.3895, 0.7003]], "relaxed_in": "r²SCAN+rVV10", "starting_structure": "a calculated one, made by putting other elements into a structure from the Materials Project or the Crystallography Open Database and relaxing it with the learned potential PET-OMat"}, "ground_state": {"method": "r²SCAN+rVV10", "program": "dft", "energy_above_hull_meV_per_atom": 29, "magnetic_order": "none"}, "notes_on_the_results": {"notes": ["Light that passes straight through the layers has indices of 2.488 and 2.496, which differ by 0.008.", "For a field straight across the layers the static permittivity is 7.16. Of the 4.48 that the ions add to the mean permittivity, 0.95 comes from the vibration at 128 cm⁻¹ (kinetic energy 42% In, 32% S, 15% Se and 11% Al), 0.60 from that at 162 cm⁻¹ (92% S) and 0.50 from that at 325 cm⁻¹ (76% Al and 23% Se). The lowest vibration that adds 0.1 or more is at 96 cm⁻¹ (45% Se, 38% In and 14% Al), and adds 0.25. The polar vibrations' mean frequency, weighted by what each adds and taken over inverse squares, is 170 cm⁻¹. That leaves out those under 96 cm⁻¹, which together add only 0.06.", "The lowest optical vibration's kinetic energy is 56% In, 21% Se and 16% S, and the highest one's 62% Al and 37% S."]}, "run_times": {"this_property": ["r²SCAN+rVV10 finite-difference Γ-point phonons with their ground state (10 atoms, 60 k-points): 47 s on 16 vCPUs (AMD EPYC).", "r²SCAN DFPT permittivity and Born charges with their ground state (10 atoms, 60 k-points, further k-points of its own for the field's response): 23 s on 16 vCPUs (AMD EPYC).", "Together these used 19 vCPU-minutes."]}}